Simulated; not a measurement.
{"material": "amorphous SiO₂/largely crystalline HfO₂ with an oxide layer of 75% B and 25% Tm", "family": "dipole layers between amorphous silica and largely crystalline hafnia", "design": {"dopant": "Tm", "codopant": "B", "share": 75}, "added_cations_1e14_per_cm2": {"B": 5.44, "Tm": 1.81}, "method": "Learned potentials made this structure. NEP89 quenched the two films, and PET-MAD relaxed them, and then, with every mass set to 25 u, melted the middle of the stack at 5000 K, held it at 3200 K for 4.5 ps, cooled it to 1400 K in 9 ps and then to 100 K, and relaxed it. r²SCAN in our DFT code at 500 eV (PAW, Γ point, dipole correction) then relaxed it for up to 12 steps, towards 0.12 eV/Å. Atoms tagged 0 stayed where the potentials put them, and those tagged 2 moved as one body. The undoped stacks' and crystalline oxides' values were calculated beforehand in our DFT code, with the same PAW files. A threshold shift is the vacuum step of a blank, which is the same stack with a layer of HfO₂, less this stack's. The learned potential is poor for open 4f shells, so it melted Lu in place of Tm, and only the DFT relaxation tells the two apart. There Tm is trivalent, with its 4f electrons held in the core, so their levels are left out of the gap.", "check_against_measurements": "This method missed its check: for six elements, differences between mean shifts were 0.32 V off, where 0.25 was allowed and predicting no change gives 0.44. That supports a large change's direction, and not its size. The other quantities are unchecked. No measured shift was compared for B. No measured shift was compared for Tm.", "limits": "There is no silicon channel, gate metal or fixed charge, and the layer was put at the interface by hand. The potentials have no explicit long-range electrostatics. PET-MAD's energies favour large dipoles more than r²SCAN's do, so it probably exaggerates differences between layers. The slab's free faces can set its gap. The melt's height is fixed by an assumed volume for each oxide, which the added thickness mostly repeats.", "note": "This is one small glass. Its step scatters from glass to glass by 0.6 to 1.2 V, depending on the layer, so only the mean of many is a prediction. A state's shares are as our DFT code divides it among the atoms, and another division would give other shares.", "caution": "Some of these results are doubtful; see the notes after them.", "zero_of_the_shifts": "The blank only adds HfO₂ to HfO₂, which should shift nothing, yet its vacuum step lies 0.26 ± 0.05 V from that of the stack with no layer, for an unknown cause. So the zero of these shifts is unsure by about that much, and those from the blank were mostly more negative than the measured ones. This layer's mean shift is negative from the blank and positive from the stack with no layer, so the calculation doesn't show which way it moves a threshold.", "threshold_shift_of_all_cells_V": {"mean": -0.228, "standard_error": 0.086, "cells": 127, "mean_from_the_stack_with_no_layer": 0.036}, "r2SCAN": {"vacuum_step_hafnia_less_silica_eV": -1.252, "slab_gap_eV": 4.145, "highest_filled_state_shares": {"O": 0.93, "Si": 0.01, "Hf": 0.04, "B": 0.01, "Tm": 0.01}, "lowest_empty_state_shares": {"O": 0.4, "Si": 0.0, "Hf": 0.6, "B": 0.0, "Tm": 0.0}, "threshold_shift_V": -0.165, "largest_force_left_eV_per_angstrom": 0.12, "dopants": {"B": {"effective_coordination_number": 3.11, "oxygen_bond_angstrom": 1.388, "share_of_its_oxygens_on_Si": 0.24, "share_of_its_oxygens_on_Hf": 0.65}, "Tm": {"effective_coordination_number": 6.33, "oxygen_bond_angstrom": 2.296, "share_of_its_oxygens_on_Si": 0.31, "share_of_its_oxygens_on_Hf": 0.77}}, "Si_O_Si_bridges": 43, "oxygens_on_one_Si": 10, "O_O_bonds": 0}, "structure_from_the_learned_potentials": {"cell_angstrom": [10.5, 10.5, 29.0], "elements": "O O O O O O Si O O O O O Si Si O O Si O O Si O O Si Si O O O Si O Si Si O O O O O Si O O O Si O O Si Si Si O Si Si Si Si Si O O Si Si O O O O O Si O O Si O O O O O O O Hf O Hf Hf O Hf Hf Hf O Hf O O O O O O O Hf Hf O Hf Hf O O O O Hf O O O Hf O O O O Hf O O O O O Hf O O O Hf Hf Hf O Hf O O O Hf Hf O O O O O O O O O O Hf Hf O O O Hf O B Tm B O O B O O Tm B O O B O O O O O B O", "tags": "11011101000011110100001111110101011001101010001011111001111110011000000121112121222212212121211121221121211211122111211112222122112212222121112211111111111111111111", "positions_angstrom": [[8.384, 4.539, 10.366], [0.821, 1.769, 15.588], [5.738, 10.232, 6.424], [0.742, 6.69, 12.021], [1.527, 8.755, 16.569], [4.464, 1.412, 10.73], [6.43, 6.566, 7.653], [7.023, 6.439, 11.605], [1.25, 0.537, 7.538], [0.655, 1.933, 5.417], [3.642, 8.702, 6.863], [6.142, 5.999, 9.174], [5.509, 2.169, 14.706], [3.846, 8.268, 10.51], [10.045, 1.375, 9.228], [5.692, 0.207, 12.72], [0.728, 7.141, 8.054], [2.168, 1.692, 9.666], [9.621, 7.134, 5.507], [8.644, 1.46, 8.392], [10.139, 5.967, 7.811], [3.02, 0.403, 5.745], [2.221, 6.555, 12.653], [8.478, 1.627, 13.493], [7.142, 8.583, 13.001], [8.113, 2.113, 11.963], [3.041, 9.644, 10.192], [0.534, 2.534, 14.19], [0.461, 9.756, 5.312], [5.636, 9.081, 12.717], [0.999, 1.764, 8.574], [3.138, 7.365, 11.622], [2.16, 6.698, 7.401], [0.806, 7.607, 9.641], [4.634, 2.397, 13.35], [4.944, 6.432, 6.938], [1.363, 0.512, 5.921], [7.628, 2.274, 9.35], [7.099, 1.826, 14.407], [7.773, 0.113, 8.166], [3.429, 0.652, 9.734], [8.379, 9.39, 5.995], [6.202, 3.897, 10.964], [7.14, 9.61, 7.052], [4.124, 10.233, 6.802], [3.674, 7.267, 7.574], [3.052, 0.33, 12.562], [10.28, 2.947, 6.402], [0.279, 7.984, 11.148], [8.059, 7.426, 12.357], [1.467, 0.042, 12.809], [7.639, 3.083, 10.734], [1.372, 3.895, 14.234], [0.056, 8.493, 7.458], [9.87, 8.713, 6.006], [4.431, 1.139, 12.323], [0.896, 1.582, 12.897], [9.261, 6.264, 15.876], [5.759, 3.431, 15.654], [8.794, 6.678, 13.601], [9.302, 0.32, 13.902], [9.252, 5.818, 6.455], [8.962, 2.128, 6.94], [5.262, 8.668, 11.177], [6.906, 5.319, 10.463], [9.746, 4.379, 5.811], [3.961, 7.389, 9.169], [6.796, 8.162, 7.716], [7.65, 5.815, 6.86], [4.055, 0.388, 8.296], [0.745, 3.134, 7.718], [0.829, 9.439, 11.765], [5.188, 6.793, 22.158], [8.776, 5.761, 20.172], [5.188, 8.075, 17.802], [8.53, 7.805, 17.397], [5.187, 2.909, 23.631], [6.746, 0.325, 19.555], [3.438, 4.205, 23.261], [3.017, 8.526, 15.106], [1.688, 2.91, 23.634], [6.939, 9.456, 23.259], [10.438, 0.427, 21.873], [6.938, 2.956, 21.677], [4.324, 9.533, 16.617], [5.19, 8.162, 23.629], [5.188, 0.102, 23.683], [6.979, 1.511, 17.883], [3.436, 2.955, 21.676], [0.01, 4.675, 19.858], [3.438, 9.456, 23.259], [3.487, 0.984, 17.694], [6.936, 4.206, 23.261], [0.063, 10.306, 19.609], [5.12, 1.373, 20.088], [1.838, 3.933, 19.132], [3.438, 0.428, 21.869], [9.189, 8.846, 15.955], [8.686, 6.792, 22.159], [10.441, 8.206, 21.672], [0.293, 0.491, 17.785], [9.997, 8.53, 18.72], [10.438, 9.453, 23.26], [1.654, 1.234, 20.026], [3.439, 5.678, 21.872], [7.551, 9.767, 17.801], [6.633, 7.262, 16.45], [1.687, 6.792, 22.157], [7.062, 4.732, 17.582], [5.168, 9.527, 19.226], [9.744, 3.21, 18.889], [8.688, 8.161, 23.63], [8.687, 0.102, 23.688], [6.967, 5.448, 19.46], [3.565, 7.377, 18.687], [4.276, 5.017, 17.466], [10.439, 2.953, 21.679], [10.455, 10.302, 15.759], [1.392, 7.659, 18.249], [3.265, 5.402, 19.25], [4.555, 8.644, 13.822], [5.189, 1.542, 22.158], [3.439, 8.205, 21.674], [1.688, 5.351, 23.684], [5.187, 5.352, 23.686], [5.792, 5.435, 16.058], [1.688, 1.542, 22.161], [8.689, 2.911, 23.634], [7.494, 5.087, 14.863], [6.908, 7.311, 18.863], [8.684, 5.352, 23.687], [6.936, 5.678, 21.871], [1.525, 6.356, 19.99], [6.941, 8.206, 21.673], [1.687, 8.16, 23.628], [6.94, 0.43, 21.871], [1.689, 0.101, 23.686], [3.392, 0.213, 19.575], [10.437, 4.206, 23.263], [5.108, 5.565, 20.094], [10.137, 6.07, 17.956], [1.932, 9.28, 19.424], [8.69, 1.543, 22.162], [10.436, 5.678, 21.873], [2.537, 4.601, 14.185], [8.022, 3.137, 16.267], [7.788, 0.552, 17.278], [9.159, 7.998, 11.307], [2.099, 5.919, 17.228], [9.905, 5.391, 16.772], [8.712, 1.004, 16.419], [2.087, 7.16, 14.134], [0.885, 2.568, 17.702], [4.188, 0.424, 16.668], [1.492, 9.881, 14.309], [10.04, 4.09, 16.508], [8.492, 5.993, 14.71], [4.086, 6.917, 16.112], [8.701, 0.612, 20.072], [2.877, 5.099, 12.942], [9.409, 2.88, 14.119], [3.301, 4.816, 15.309], [3.276, 5.67, 16.515], [4.717, 1.065, 15.588]]}, "structure_after_r2SCAN": {"cell_angstrom": [10.5, 10.5, 29.0], "elements": "O O O O O O Si O O O O O Si Si O O Si O O Si O O Si Si O O O Si O Si Si O O O O O Si O O O Si O O Si Si Si O Si Si Si Si Si O O Si Si O O O O O Si O O Si O O O O O O O Hf O Hf Hf O Hf Hf Hf O Hf O O O O O O O Hf Hf O Hf Hf O O O O Hf O O O Hf O O O O Hf O O O O O Hf O O O Hf Hf Hf O Hf O O O Hf Hf O O O O O O O O O O Hf Hf O O O Hf O B Tm B O O B O O Tm B O O B O O O O O B O", "tags": "11011101000011110100001111110101011001101010001011111001111110011000000121112121222212212121211121221121211211122111211112222122112212222121112211111111111111111111", "positions_angstrom": [[8.322, 4.537, 10.428], [0.643, 1.743, 15.555], [5.738, 10.232, 6.424], [0.613, 6.678, 11.968], [1.343, 8.789, 16.488], [4.452, 1.36, 10.712], [6.43, 6.566, 7.653], [6.898, 6.427, 11.621], [1.25, 0.537, 7.538], [0.655, 1.933, 5.417], [3.642, 8.702, 6.863], [6.142, 5.999, 9.174], [5.347, 2.186, 14.657], [3.771, 8.261, 10.503], [10.042, 1.374, 9.225], [5.554, 0.192, 12.77], [0.728, 7.141, 8.054], [2.162, 1.694, 9.663], [9.621, 7.134, 5.507], [8.644, 1.46, 8.392], [10.139, 5.967, 7.811], [3.02, 0.403, 5.745], [2.09, 6.54, 12.595], [8.314, 1.61, 13.468], [7.031, 8.572, 13.006], [7.967, 2.081, 11.935], [2.965, 9.629, 10.154], [0.372, 2.521, 14.162], [0.461, 9.756, 5.312], [5.525, 9.069, 12.722], [0.999, 1.764, 8.574], [3.031, 7.347, 11.58], [2.16, 6.698, 7.401], [0.754, 7.61, 9.63], [4.517, 2.429, 13.277], [4.944, 6.432, 6.938], [1.363, 0.512, 5.921], [7.621, 2.301, 9.314], [6.939, 1.825, 14.385], [7.773, 0.113, 8.166], [3.4, 0.63, 9.72], [8.379, 9.39, 5.995], [6.115, 3.881, 10.908], [7.14, 9.61, 7.052], [4.124, 10.233, 6.802], [3.674, 7.267, 7.574], [2.917, 0.368, 12.498], [10.28, 2.947, 6.402], [0.165, 7.986, 11.113], [7.949, 7.429, 12.333], [1.336, 0.058, 12.753], [7.558, 3.076, 10.715], [1.224, 3.872, 14.2], [0.056, 8.493, 7.458], [9.87, 8.713, 6.006], [4.326, 1.136, 12.303], [0.736, 1.583, 12.859], [9.097, 6.237, 15.824], [5.608, 3.441, 15.605], [8.698, 6.668, 13.554], [9.138, 0.302, 13.862], [9.252, 5.818, 6.455], [8.962, 2.128, 6.94], [5.175, 8.678, 11.175], [6.842, 5.308, 10.478], [9.746, 4.379, 5.811], [3.961, 7.389, 9.169], [6.796, 8.162, 7.716], [7.65, 5.815, 6.86], [4.055, 0.388, 8.296], [0.745, 3.134, 7.718], [0.715, 9.443, 11.714], [4.944, 6.952, 22.018], [8.528, 5.87, 20.053], [4.984, 8.095, 17.715], [8.318, 7.79, 17.337], [4.943, 3.068, 23.491], [6.496, 0.359, 19.449], [3.193, 4.364, 23.121], [2.844, 8.544, 15.031], [1.444, 3.069, 23.493], [6.695, 9.616, 23.118], [10.194, 0.586, 21.732], [6.693, 3.115, 21.536], [4.126, 9.575, 16.533], [4.946, 8.321, 23.489], [4.943, 0.261, 23.543], [6.749, 1.494, 17.752], [3.192, 3.114, 21.536], [-0.234, 4.784, 19.721], [3.194, 9.615, 23.118], [3.225, 1.007, 17.594], [6.691, 4.365, 23.121], [-0.178, 10.286, 19.55], [4.892, 1.454, 19.954], [1.594, 4.002, 19.038], [3.194, 0.587, 21.729], [9.011, 8.806, 15.902], [8.442, 6.951, 22.019], [10.197, 8.365, 21.532], [0.043, 0.452, 17.729], [9.78, 8.512, 18.652], [10.194, 9.612, 23.12], [1.401, 1.301, 19.876], [3.195, 5.837, 21.732], [7.3, 9.735, 17.706], [6.451, 7.271, 16.363], [1.443, 6.951, 22.016], [6.886, 4.748, 17.506], [4.915, 9.575, 19.134], [9.494, 3.272, 18.816], [8.444, 8.32, 23.49], [8.443, 0.262, 23.548], [6.731, 5.422, 19.389], [3.371, 7.41, 18.623], [4.105, 5.06, 17.398], [10.194, 3.112, 21.539], [10.264, 10.271, 15.702], [1.199, 7.693, 18.156], [3.056, 5.431, 19.166], [4.411, 8.614, 13.782], [4.945, 1.702, 22.018], [3.195, 8.364, 21.534], [1.443, 5.51, 23.544], [4.943, 5.511, 23.545], [5.625, 5.445, 15.981], [1.443, 1.701, 22.02], [8.445, 3.07, 23.494], [7.329, 5.094, 14.784], [6.631, 7.293, 18.795], [8.44, 5.51, 23.547], [6.692, 5.837, 21.731], [1.313, 6.425, 19.891], [6.697, 8.365, 21.533], [1.443, 8.319, 23.488], [6.696, 0.589, 21.731], [1.444, 0.26, 23.546], [3.158, 0.247, 19.482], [10.192, 4.365, 23.123], [4.878, 5.528, 20.016], [9.967, 6.045, 17.891], [1.712, 9.315, 19.339], [8.446, 1.702, 22.022], [10.191, 5.837, 21.733], [2.376, 4.593, 14.127], [7.837, 3.114, 16.25], [7.567, 0.511, 17.183], [9.039, 7.995, 11.267], [1.923, 5.966, 17.136], [9.741, 5.362, 16.706], [8.518, 0.96, 16.356], [1.941, 7.155, 14.069], [0.676, 2.524, 17.702], [3.957, 0.46, 16.579], [1.35, 9.898, 14.245], [9.874, 4.065, 16.442], [8.345, 5.979, 14.651], [3.91, 6.952, 16.047], [8.456, 0.619, 19.956], [2.703, 5.067, 12.869], [9.249, 2.858, 14.084], [3.15, 4.85, 15.234], [3.107, 5.707, 16.44], [4.485, 1.12, 15.51]]}, "notes_on_the_results": {"known_limit": "Where our DFT code holds a lanthanide's 4f shell in the core, it uses pslibrary's PAW files with an added f projector. That projector was set by agreement with VASP, so a repeat in VASP isn't wholly independent. "}, "run_times": ["melt and quench of 2 cells with the learned potential PET-MAD, 64 runs (164 atoms): 2,099 to 4,952 s each on 4 vCPUs (AMD EPYC, Intel Xeon).", "r²SCAN relaxation in our DFT code, 128 runs (164 atoms): 104 to 811 s each on 16 vCPUs (AMD EPYC, Intel Xeon).", "HSE06 single point in our DFT code, 4 runs (164 atoms): 453 to 1,046 s each on 16 vCPUs (AMD EPYC, Intel Xeon)."]}